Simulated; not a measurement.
{"formula": "CoPdPt", "space_group": "C2/m", "property": "orbital make-up of the electronic states", "method": {"name": "r²SCAN, with Löwdin's projections of the states", "program": "our DFT code", "known_error": "In our tests on 61 crystals, our DFT code and VASP agreed within 0.05 eV on a centre and 1 point on a share nine times in ten, but another choice of orbitals often changes a share by 10 to 60% of itself, and typically moves a centre by 0.1 eV, or by 0.3 for an early metal's d and 0.7 for a metal's p."}, "notes": ["Our DFT code projects the states on free atoms' orbitals, made orthogonal by Löwdin's method, and our own script averages over energy, so counts and shares are approximate.", "A shell's centre is the mean energy of the middle 80% of its filled states, over all its element's atoms, and its marks are the means around their 10% and 90% points. Its count includes its share of the bonds, so a formally empty shell has one too.", "Energies are from the Fermi level, and states are counted down to −12 eV. A shell may have gaps between its marks, so its centre is a mean and needn't be a level. Weight in a distant band can pull a mark far out, and the centre too.", "Densities of states are of both spins, and are converged to about 5%, except beside narrow peaks and in dips. Those at the Fermi level are averaged over about 0.1 eV, so beside a steep edge they take in its tail.", "The rest of the states lies in shells that aren't named, such as most elements' outer s, or in no orbital, as between the atoms. Most metals' empty p shells aren't projected on, so their neighbours' counts and shares take in part of that weight.", "These states are calculated without spin–orbit coupling, which would split Pt 5d.", "The remaining notes are on the crystal's structure and ground state.", "r²SCAN puts the magnetic metals Cr, Fe and Co too low in energy beside many of their compounds, so one that has been made can seem unstable, most of all where that element is among its competing phases.", "r²SCAN can give a metal moments that are too large, or that the real one lacks, and can choose the wrong order."], "values": {"filled_shells": {"Co 3d": {"electrons_per_atom": 7.6, "centre_eV": -2.76, "lower_mark_eV": -5.0, "upper_mark_eV": -0.6}, "Pd 4d": {"electrons_per_atom": 9.3, "centre_eV": -3.07, "lower_mark_eV": -5.5, "upper_mark_eV": -0.9}, "Pt 5d": {"electrons_per_atom": 9.0, "centre_eV": -3.49, "lower_mark_eV": -5.7, "upper_mark_eV": -0.9}}, "states_at_the_fermi_level_per_eV_per_atom": 0.78, "mean_states_per_eV_per_atom_in_ranges_from_the_fermi_level": {"−1.5 to 0 eV": 1.34, "−0.3 to 0 eV": 0.86, "0 to 0.3 eV": 0.75, "0 to 1.5 eV": 0.78}, "shares_at_the_fermi_level_percent": {"Co 3d": 45, "Pt 5d": 22, "Pd 4d": 21, "the rest": 12}, "states_at_the_fermi_level_per_eV_per_atom_of_its_element": {"Co 3d": 1.06, "Pd 4d": 0.49, "Pt 5d": 0.52}}, "structure": {"cell": {"a": 8.456, "b": 3.856, "c": 5.417, "beta": 108.62}, "sites": [["Co", "4i", 0.1621, 0, 0.0807], ["Pd", "4i", 0.1724, 0, 0.5929], ["Pt", "4i", 0.4897, 0, 0.2368]], "relaxed_in": "r²SCAN", "starting_structure": "a calculated one from the Alexandria database"}, "ground_state": {"method": "r²SCAN", "program": "our DFT code", "energy_above_hull_meV_per_atom": 36, "magnetic_order": "ferromagnetic"}, "notes_on_the_results": {"notes": ["Within 1.5 eV of the Fermi level the density of states, per eV and atom and averaged over about 0.1 eV, is highest (1.75) at −1.10 eV. Within 1.5 eV of the Fermi level it is lowest (0.44) at the upper end of that range."]}, "run_times": {"this_property": ["Our DFT code, r²SCAN single point with density of states (6 atoms, 700 k-points, 4,693-point k-mesh for the density of states, spin-polarised): 3.2 min on 16 vCPUs (Intel Xeon)."]}}